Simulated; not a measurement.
{"formula": "Ca2MgAs2", "space_group": "Cmc2_1", "property": "point defect", "of": {"defect": "interstitial Ca"}, "method": {"name": "HSE06 supercell at one k-point, with the atoms held where r²SCAN+rVV10 left them after a search in PBEsol, and corrected for its size", "program": "VASP 6.6.1, with our DFT code for the band gap and the permittivities, and pydefect 0.10.1 for the correction"}, "notes": ["Charges from +2 to −4 were calculated, in a supercell of 50 atoms whose images lie 11.0 Å apart. There, at one mean-value k-point, away from Γ, VASP relaxed 18 defect structures with PBEsol, and then, with r²SCAN+rVV10, the best at each charge that the defect held. A relaxation stops, often at its first step in the second functional, once it is predicted to gain under 4 meV more in the first or 8 meV in the second, and that gain is counted. One that runs out of steps may have up to 50 meV left. The size correction (after Kumagai and Oba) uses a static permittivity of 14.3 to 15.1 by axis.", "Only its likeliest places were calculated, so a lower one may have been missed. Only the nearest neighbours are listed, so longer bonds may be left out.", "A shallow level's depth isn't the hybrid's own, since the model takes its mass and permittivity from the study in r²SCAN.", "The remaining notes are on the crystal's structure and ground state.", "The gap in r²SCAN+rVV10 is typically 20 to 30% too narrow, by our tests."], "values": {"host_band_gap_eV": 1.9, "stable_charges": [2, 1, 0], "transition_levels": [{"charges": "+2/+1", "above_valence_band_eV": 1.81, "below_conduction_band_eV": 0.09, "kind": "shallow donor"}, {"charges": "+1/0", "above_valence_band_eV": 1.87, "below_conduction_band_eV": 0.02, "kind": "shallow donor"}]}, "structure": {"cell": {"a": 4.284, "b": 16.198, "c": 7.205}, "sites": [["Ca", "4a", 0, 0.0345, 0], ["Ca", "4a", 0, 0.2013, 0.3364], ["Mg", "4a", 0, 0.4022, 0.157], ["As", "4a", 0, 0.1767, 0.7513], ["As", "4a", 0, 0.4383, 0.7918]], "relaxed_in": "r²SCAN+rVV10", "starting_structure": "a calculated one, made by putting other elements into a structure from the Materials Project or the Crystallography Open Database and relaxing it with the learned potential PET-OMat"}, "ground_state": {"method": "r²SCAN+rVV10", "program": "our DFT code", "energy_above_hull_meV_per_atom": 0, "magnetic_order": "none"}, "notes_on_the_results": {"notes": ["VASP then ran HSE06 on five of the defect's structures and on the perfect cell, with the atoms held. Those are the states that were stable in r²SCAN or might become so, and the hybrid hasn't tested any other charge. The valence-band top is the perfect cell's highest level, moved by r²SCAN's step from its k-point to the true top, and the gap of 1.9 eV is HSE06's by our DFT code.", "As the Fermi level rises through the gap, the defect's charge goes from +2 to +1, then 0. (+2/+1) is shallow: no deeper state of its electron was found, and a hydrogen-like model with a calculated band mass of 0.37 free-electron masses binds it by roughly 0.091 eV. (+1/0) is shallow: no deeper state of its electron was found, and a hydrogen-like model with a calculated band mass of 0.37 free-electron masses binds it by roughly 0.023 eV. No negative state was found to be stable in the gap (though the crossing (+2/−1) lies only 0.09 eV inside the conduction band).", "Counting from the valence-band top, the study from r²SCAN+rVV10's energies, in the same gap, has (+2/+1) at 1.71 eV; (+1/0) not settled.", "At a charge of +2, it has 4 As at 2.79 to 2.92 Å, 1 Ca at 3.16 Å and 1 Mg at 3.27 Å, and one Ca atom has moved 1.2 Å away from it."], "on_the_method": {"known_error": "This sort of defect wasn't checked systematically, but donors' levels deeper than 0.1 eV were 0.3 eV from measured ones on average, and anion vacancies' 0.5 eV."}}, "run_times": {"this_property": ["Our DFT code, r²SCAN single point, 2 runs (10 atoms): 10 s (48 k-points) and 23 s (162 k-points) on 4 vCPUs (AMD EPYC).", "Our DFT code, r²SCAN single point with band energies, 4 runs (10 atoms, 48 k-points): from 9 s (bands at 7 k-points) to 32 s (bands at 67 k-points) on 4 vCPUs (AMD EPYC), summing to 66 s.", "Our DFT code, HSE06 single point with band energies (10 atoms, 48 k-points, bands at 2 k-points): 75 s on 16 vCPUs (AMD EPYC).", "Our DFT code, r²SCAN single point with band energies (10 atoms, 80 k-points, bands at 4 k-points): 14 s on 4 vCPUs (AMD EPYC).", "Our DFT code, r²SCAN DFPT Γ-point phonons, permittivity and Born charges with their ground state (10 atoms, 60 k-points, further k-points of its own for the field's response): 41 s on 16 vCPUs (AMD EPYC).", "pydefect, finite-size charge corrections, 27 runs: 2 to 3 s each on 4 vCPUs, summing to 58 s.", "Its runs, timed or not, include those on the perfect crystal, and the semilocal search for the defect's structures."]}}